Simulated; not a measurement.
{"formula": "Eu2GeMoO8", "space_group": "I-4", "property": "orbital make-up of the electronic states", "method": {"name": "r²SCAN, with Löwdin's projections of the states", "program": "our DFT code", "known_error": "In our tests on 61 crystals, our DFT code and VASP agreed within 0.05 eV on a centre and 1 point on a share nine times in ten, but another choice of orbitals often changes a share by 10 to 60% of itself, and typically moves a centre by 0.1 eV, or by 0.3 for an early metal's d and 0.7 for a metal's p."}, "notes": ["Our DFT code projects the states on free atoms' orbitals, made orthogonal by Löwdin's method, and our own script averages over energy, so counts and shares are approximate.", "A shell's centre is the mean energy of the middle 80% of its filled states, over all its element's atoms, and its marks are the means around their 10% and 90% points. Its count includes its share of the bonds, so a formally empty shell has one too.", "What a shell has below the lowest energy that is counted, as in the 2s bands of N, O and F, is left out, so its count can be short.", "Energies are from the valence-band top, and states are counted down to −12 eV, or −17 for Ge 4s. A shell may have gaps between its marks, so its centre is a mean and needn't be a level. Weight in a distant band can pull a mark far out, and the centre too.", "The shares of the highest filled and the lowest empty state are means over any states that are degenerate with them. Those within 0.3 eV can differ, since a flatter band nearby can outweigh that state.", "The rest of the states lies in shells that aren't named, such as most elements' outer s, or in no orbital, as between the atoms. Most metals' empty p shells aren't projected on, so their neighbours' counts and shares take in part of that weight.", "The d shell of Eu is wide enough to take in part of the neighbours' states, so its weight in the filled states can be too high.", "These states are calculated without spin–orbit coupling, which would split Eu 4f.", "The remaining notes are on the crystal's structure and ground state.", "r²SCAN puts Eu's filled 4f levels too high, which narrows the gap of a compound of divalent Eu or closes it, and its volume can be 5% too small. It also binds trivalent Eu too weakly, by about 0.6 eV for each Eu atom beyond its usual error, in our test against measurement.", "Beside the open 4f shell of trivalent Ce, Eu or Yb, the gap in r²SCAN usually opens at the 4f levels, and was 4 to 8 times too narrow in our tests on five oxides.", "r²SCAN can choose the wrong magnetic order, or give one to a crystal that really has none."], "caution": "The crystal's structure or ground state is in some doubt; see the notes after the results.", "structure": {"cell": {"a": 5.168, "c": 11.205}, "sites": [["Eu", "2a", 0, 0, 0], ["Eu", "2c", 0, 0.5, 0.25], ["Ge", "2b", 0, 0, 0.5], ["Mo", "2d", 0, 0.5, 0.75], ["O", "8g", 0.1516, 0.2474, 0.8322], ["O", "8g", 0.1621, 0.761, 0.4133]], "relaxed_in": "r²SCAN", "starting_structure": "a guess, made by putting other elements into another crystal's structure, and relaxing or resizing it with learned potentials"}, "values": {"filled_shells": {"Eu 5d": {"electrons_per_atom": 1.1, "centre_eV": -3.23, "lower_mark_eV": -5.5, "upper_mark_eV": -1.0}, "Eu 4f": {"electrons_per_atom": 6.2, "centre_eV": -1.0, "lower_mark_eV": -1.8, "upper_mark_eV": -0.3}, "Ge 4s": {"electrons_per_atom": 0.6, "centre_eV": -6.45, "lower_mark_eV": -8.6, "upper_mark_eV": -5.2}, "Ge 4p": {"electrons_per_atom": 1.0, "centre_eV": -3.51, "lower_mark_eV": -5.0, "upper_mark_eV": -2.1}, "Mo 4d": {"electrons_per_atom": 3.3, "centre_eV": -5.03, "lower_mark_eV": -5.5, "upper_mark_eV": -3.5}, "O 2p": {"electrons_per_atom": 4.8, "centre_eV": -2.56, "lower_mark_eV": -5.2, "upper_mark_eV": -0.6}}, "shares_within_0.3_eV_of_the_valence_band_top_percent": {"O 2p": 56, "Eu 4f": 41, "Eu 5d": 1, "the rest": 2}, "shares_within_0.3_eV_of_the_conduction_band_bottom_percent": {"Eu 4f": 86, "O 2p": 11, "Eu 5d": 1, "Mo 4d": 1, "the rest": 2}, "shares_of_the_highest_filled_state_percent": {"O 2p": 67, "Eu 4f": 30, "Eu 5d": 1, "Ge 4p": 1, "the rest": 1}, "shares_of_the_lowest_empty_state_percent": {"Eu 4f": 93, "O 2p": 3, "Mo 4d": 1, "Eu 5d": 1, "the rest": 1}, "other_spins_edge_below_the_valence_band_top_eV": 0.28, "other_spins_edge_above_the_conduction_band_bottom_eV": 2.31, "top_and_bottom_have_opposite_spins": false}, "ground_state": {"method": "r²SCAN", "program": "our DFT code", "energy_above_hull_meV_per_atom": 0, "magnetic_order": "ferromagnetic"}, "notes_on_the_results": {"notes": ["The remaining notes are on the crystal's structure and ground state.", "Its Eu has a moment of about 6 μB, which marks it as trivalent, or nearly so. The real trivalent ion has no moment in its ground state, since its orbital moment, which is left out here, cancels its spin. r²SCAN also puts its one empty majority-spin 4f level at or just above the Fermi level, which closes any real gap or makes it far too narrow."]}, "run_times": {"this_property": ["Our DFT code, r²SCAN single point with density of states (12 atoms, 6×6×6 k-mesh, 12×12×12 k-mesh for the density of states, spin-polarised): 1.8 min on 16 vCPUs (Intel Xeon)."]}}